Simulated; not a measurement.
{"subject": "Diffusion of one Pb adatom on bare TiN(111), ending in Ti", "series": ["Adatoms on bare TiN(111), ending in Ti, in which the adatom changes", "Pb adatoms on bare faces of compounds and semiconductors, in which the substrate changes"], "substrate": "The cell has Ti₄₈N₃₆O₁₂ and one adatom, in 10.35 × 10.35 Å at 120°, and is 23.7 Å high. The slab was cut from the bulk crystal, with 7 atomic layers, of which 4 are Ti. The lowest 3 are held at the bulk's places. A held layer of O covers its back. Its lattice constants are r²SCAN+rVV10's. This slab's lowest state is magnetic in r²SCAN+rVV10, and more weakly so in RPBE, which wasn't checked against a measurement. In rev-vdW-DF2 the slab's moments of over 0.3 μB are all parallel. The clean slab was relaxed in each semilocal method, also from one random shake, which found nothing lower by over 0.02 eV.", "method": {"rev-vdW-DF2": "Plane-wave PAW in the DFT code, with a cutoff of 510 eV (the middle of a smooth one), 3 × 3 k-points centred on Γ, Gaussian smearing of 0.15 eV extrapolated to zero, and a dipole correction. Spin is collinear, with a free moment. Each site and saddle is converged to 0.03 eV/Å on DFT's own forces, and each saddle's DFT curvature along its path is negative or nearly zero, unless a doubt says otherwise. Forces had an SCF tolerance of 1e-6 eV an atom, which is looser than the default. Each energy had the default, and the program's search for lower electronic states. In a magnetic slab that search keeps the order of the slab's moments.", "r²SCAN+rVV10": "Converged in the same way in the same cell, with a cutoff of 570 eV. Its points began at rev-vdW-DF2's, and it had no search of its own for other sites or paths.", "RPBE": "Converged in the same way in the same cell, with a cutoff of 510 eV. Its points began at rev-vdW-DF2's, and it had no search of its own for other sites or paths.", "search": "The learned potential PET-MAD-S v1.6.0 and then PET-OMAD-S v1.0.0, corrected to this case's 213 rev-vdW-DF2 points, proposed the structures. From 6 unlike places it found 3 sites and traced 3 paths between sites. Exchange with the surface's atoms isn't covered. Every energy here is DFT's, but which sites a saddle joins, and the stability of each point in other directions, rest on that corrected potential.", "left_out": "The energies have no zero-point or thermal part, and no spin–orbit coupling. The cell is neutral, and the surface has no defects but those named."}, "known_errors": ["Against 87 measured barriers on flat faces, mostly of metals, r²SCAN+rVV10's median error is 26% (0.08 eV), more often too high than too low, which misses our mark of 20%. Between cases that share an adatom or a substrate and differ by over 0.1 eV, it has the right order in 169 of 186 pairs, with a mean error of 47% of the mean difference. The measurements have errors too, and those of different laboratories sometimes differ severalfold. Only 9 of them aren't on metals (Ge(001), Si(001), TiO2(110), graphene), and there the median error is 31% (0.09 eV), or 26% in PBEsol.", "Against 26 measured adsorption energies of metal atoms, nearly all on metals, r²SCAN+rVV10's median error is 26% (0.53 eV; always guessing the measured median gives 15%), and it binds too strongly in 21. That misses our mark of 10%.", "A harder search from other starts, begun on another potential, was made for 19 random cases of this sort (4 slower ones, on the less symmetric faces above all, had not ended, and may do worse). It changed 1 of 18 barriers by over 0.03 eV (+0.12 eV), and 3 more had a value in only one of the searches. Rearranged structures are only met by chance, and it met one over 0.1 eV below the usual search's lowest in 4 of those cases. In one its lowest site was 0.1 eV (3%) lower.", "Thicker or wider slabs of this sort weren't tried with an adatom."], "meanings": "An adsorption energy is from the clean slab and the free atom, and is negative where the atom binds. A barrier for hopping is the highest saddle on the lowest route that was found from the adatom's lowest site to a copy of it, less that site's energy. A structure counts as rearranged, and not as a site, if an atom of the slab has left its place, or if the adatom lies over 2 Å below where it would touch the slab from above (by covalent radii).", "doubts": ["Some of these results are doubtful; see the notes after them."], "energies_eV": {"barrier for hopping, in the easiest direction": {"rev-vdW-DF2": 0.079, "r²SCAN+rVV10": 0.067, "RPBE": 0.063}, "adsorption energy": {"rev-vdW-DF2": -4.182, "r²SCAN+rVV10": -4.202, "RPBE": -3.592}}, "agreement_between_methods": ["The barrier for hopping spans 0.016 eV among these 3 methods, or 23% of their mean size.", "The adsorption energy spans 0.610 eV among these 3 methods, or 15% of their mean size.", "They agree on the sign of each energy that more than one of them gives."], "rates_per_second": {"about": "At 25, 100, 250 and 400 °C, for crossing one copy of that saddle from the site that its barrier counts from, by transition-state theory with no tunnelling or recrossing. Every method takes rev-vdW-DF2's prefactors, which treat the adatom alone, on a held slab, as a quantum harmonic oscillator. The prefactors haven't been checked against measurements, and an error of 0.1 eV in a barrier changes a rate 49-fold at 25 °C and 5.6-fold at 400 °C.", "hopping, in the easiest direction": {"prefactor": "9.7e11, 9.7e11, 9.7e11, 9.7e11 (from vibrations of 1.0, 1.0 and 2.5 THz at the site, and 1.0 and 2.5 THz across the saddle)", "note": "The barrier is under 3 kT from 25 °C in r²SCAN+rVV10 and RPBE, and from 100 °C in rev-vdW-DF2. The motion is then no longer by separate hops, and the rate is only a scale.", "rev-vdW-DF2": "4.5e10, 8.3e10, 1.7e11, 2.5e11", "r²SCAN+rVV10": "7.1e10, 1.2e11, 2.2e11, 3.0e11", "RPBE": "8.3e10, 1.4e11, 2.4e11, 3.3e11", "fastest_over_slowest": "1.9, 1.6, 1.4, 1.3"}}, "routes_in_rev-vdW-DF2": {"barrier for hopping, in the easiest direction": "Routes of this height span the whole plane. On the corrected potential one of them has 4 moves, of 0.9, 0.9, 0.9 and 0.9 Å, and advances by (2.6, 1.5) Å."}, "sites_and_saddles_in_rev-vdW-DF2": {"lowest site": {"nearest_neighbours_A": "1 Ti at 2.95, 2 Ti at 2.96", "height_over_the_clean_slab's_outermost_atom_A": 2.39, "most_displaced_atom_of_the_slab": "Ti, by 0.03 Å", "adatom's_Bader_charge_e": -0.5, "adatom's_Hirshfeld_moment_muB_along_the_top_layer's": -0.07, "change_in_the_work_function_eV": 0.03, "atoms_around_the_adatom_A": "Pb 0.00 0.00 0.00; Ti -1.72 0.00 -2.40; Ti 0.86 1.49 -2.40; Ti 0.86 -1.49 -2.40; N -0.86 1.49 -3.52; N -0.86 -1.50 -3.52; N 1.73 0.00 -3.52; Ti -1.71 2.96 -2.38; Ti -1.71 -2.96 -2.38; Ti 3.42 0.00 -2.38"}, "saddle of the hop": {"energy_over_the_lowest_site_eV": 0.079, "nearest_neighbours_A": "1 Ti at 2.88, 1 Ti at 2.89", "height_over_the_clean_slab's_outermost_atom_A": 2.42, "most_displaced_atom_of_the_slab": "Ti, by 0.05 Å", "adatom's_Bader_charge_e": -0.41, "adatom's_Hirshfeld_moment_muB_along_the_top_layer's": -0.1, "change_in_the_work_function_eV": 0.01, "adatom's_rough_share_of_the_motion_along_the_path": 0.97, "atoms_around_the_adatom_A": "Pb 0.00 0.00 0.00; Ti 1.30 -0.73 -2.47; Ti -1.29 0.77 -2.47; Ti -1.26 -2.17 -2.40; Ti 1.29 2.25 -2.40; N -0.42 -0.72 -3.58"}, "other site 1": {"energy_over_the_lowest_site_eV": 0.018, "nearest_neighbours_A": "2 Ti at 2.96, 1 Ti at 2.97", "height_over_the_clean_slab's_outermost_atom_A": 2.4, "most_displaced_atom_of_the_slab": "N, by 0.06 Å", "adatom's_Bader_charge_e": -0.41, "adatom's_Hirshfeld_moment_muB_along_the_top_layer's": -0.07, "change_in_the_work_function_eV": 0.02, "atoms_around_the_adatom_A": "Pb 0.00 0.00 0.00; Ti -0.85 -1.47 -2.43; Ti -0.85 1.48 -2.42; Ti 1.71 0.00 -2.42; N 0.00 0.00 -3.57; Ti -3.43 0.00 -2.39; Ti 1.72 -2.97 -2.39; Ti 1.72 2.98 -2.39"}}, "clean_surface": {"work_function_eV": {"rev-vdW-DF2": 4.71, "r²SCAN+rVV10": 4.57, "RPBE": 4.34}, "top_layer's_d_band_centre_from_the_Fermi_level_eV": {"rev-vdW-DF2": {"Ti": 1.06}}, "largest_Hirshfeld_moment_of_an_atom_muB": {"rev-vdW-DF2": 0.62, "r²SCAN+rVV10": 0.79, "RPBE": 0.7}}, "free_atom": {"moment_muB": {"rev-vdW-DF2": 2.0, "r²SCAN+rVV10": 2.0, "RPBE": 2.0}, "has_fractional_occupations_in": ["rev-vdW-DF2"]}, "notes_on_the_results": {"doubts": ["The search in rev-vdW-DF2 ended with a site or path that DFT hadn't converged and that might change a barrier.", "For the saddle of the hop, the program warned in rev-vdW-DF2 that it couldn't confirm the electronic state as the lowest.", "For the saddle of the hop, the program warned in r²SCAN+rVV10 that it couldn't confirm the electronic state as the lowest.", "For the lowest site and saddle of the hop, the program warned in RPBE that it couldn't confirm the electronic state as the lowest."]}, "run_times": ["r²SCAN+rVV10 relaxation of a clean slab (96 atoms): 1,383 s on 16 vCPUs (AMD EPYC).", "rev-vdW-DF2 relaxation of a clean slab, 2 runs (96 atoms): 55 to 459 s each on 16 vCPUs (AMD EPYC).", "search for sites and paths on the learned potential PET-MAD-S v1.6.0 (97 atoms): 86 s on 8 vCPUs (Intel Xeon).", "rev-vdW-DF2 single points that steer the search in the DFT code, 6 runs (97 atoms): 12 to 27 s each on one H100.", "search for sites and paths on the learned potential PET-OMAD-S v1.0.0, corrected to the DFT points so far, 9 runs (97 atoms): 413 to 1,036 s each on 8 vCPUs (AMD EPYC, Intel Xeon).", "search for sites and paths on the learned potential PET-OMAD-S v1.0.0, corrected to the DFT points so far, 2 runs (97 atoms): 437 to 582 s each on 16 vCPUs (Intel Xeon).", "rev-vdW-DF2 points that settle a minimum, and its search for lower states, in the DFT code, 10 runs (97 atoms): 81 to 171 s each on one H100.", "rev-vdW-DF2 points that settle a saddle, and its search for lower states, in the DFT code, 12 runs (97 atoms): 66 to 311 s each on one H100.", "rev-vdW-DF2 single point of a clean slab, with the search for lower states, in the DFT code (96 atoms): 538 s on 16 vCPUs (AMD EPYC).", "rev-vdW-DF2 states of a free atom in the DFT code (1 atoms): 73 s on 8 vCPUs (AMD EPYC).", "rev-vdW-DF2 single points for the adatom's vibrations in the DFT code, 2 runs (97 atoms): 34 to 37 s each on one H100.", "r²SCAN+rVV10 single point of a clean slab, with the search for lower states, in the DFT code (96 atoms): 1,180 s on 16 vCPUs (AMD EPYC).", "r²SCAN+rVV10 states of a free atom in the DFT code (1 atoms): 298 s on 8 vCPUs (AMD EPYC).", "r²SCAN+rVV10 points that settle a minimum, and its search for lower states, in the DFT code, 2 runs (97 atoms): 90 to 140 s each on one H100.", "r²SCAN+rVV10 points that settle a saddle, and its search for lower states, in the DFT code (97 atoms): 376 s on one H100.", "RPBE relaxation of a clean slab, 2 runs (96 atoms): 45 to 466 s each on 16 vCPUs (AMD EPYC).", "RPBE single point of a clean slab, with the search for lower states, in the DFT code (96 atoms): 516 s on 16 vCPUs (AMD EPYC).", "RPBE states of a free atom in the DFT code (1 atoms): 71 s on 8 vCPUs (AMD EPYC).", "RPBE points that settle a minimum, and its search for lower states, in the DFT code, 2 runs (97 atoms): 96 to 113 s each on one H100.", "RPBE points that settle a saddle, and its search for lower states, in the DFT code (97 atoms): 201 s on one H100."]}